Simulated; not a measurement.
{"formula": "LaAlH6", "space_group": "R-3m", "property": "relaxed structure and formation energy", "method": {"name": "r²SCAN", "program": "dft", "known_error": "On compounds other than oxides and halides in our tests, it missed measured formation enthalpies by 0.06 eV per atom and volumes by 1.6% on average. Its competing phases and elements may have used one too. Put on one zero, their energies agreed within 0.13 meV per atom in nine of ten, but about one magnetic run in fifty ended in another state."}, "notes": ["The hull is built from a list of measured and predicted phases of these elements, in the same method. Most of those were relaxed by a learned potential and then loosely by DFT, which in a few left the potential's cell as it was.", "The formation energy leaves out zero-point energy, which matters with so much hydrogen.", "The formation energy is relative to double hcp La, fcc Al and H₂ molecules.", "Our list of phases has no other structure of this formula, so none was compared.", "The gap in r²SCAN is typically 20 to 30% too narrow, by our tests."], "caution": "Some of these results are doubtful; see the notes after them.", "values": {"formation_energy_eV_per_atom": -0.428, "energy_above_hull_meV_per_atom": 0, "cohesive_energy_eV_per_atom": 3.12, "band_gap_eV": 2.95, "gap_is_direct": false, "least_direct_gap_eV": 3.52, "density_g_per_cm3": 3.69, "volume_Å3_per_atom": 9.67, "magnetic_order": "none", "dimensions_of_bonding": 3, "is_polar": false, "nearest_neighbours_Å": {"Al–H": 1.72, "La–H": 2.44}, "neighbours": {"La": "12 H at 2.44 Å and 2 Al at 3.15 Å (Al–La–Al 180°)", "Al": "6 H at 1.72 Å and 2 La at 3.15 Å (La–Al–La 180°) [AlH₆ octahedron, angles 84 to 96°]", "H": "1 Al at 1.72 Å and 2 La at 2.44 Å"}, "lowest_mixture_of_other_formulas": [{"formula": "AlH3", "space_group": "R-3c", "share_of_atoms": 0.5, "formation_energy_eV_per_atom": -0.068, "structure_is_from": "the Materials Project"}, {"formula": "LaH3", "space_group": "P6_3cm", "share_of_atoms": 0.5, "formation_energy_eV_per_atom": -0.683, "structure_is_by_analogy": true}], "energy_above_that_mixture_meV_per_atom": -52}, "structure": {"cell": {"a": 6.522, "c": 6.298}, "sites": [["La", "3a", 0, 0, 0], ["Al", "3b", 0, 0, 0.5], ["H", "18h", 0.1175, 0.8825, 0.6741]], "relaxed_in": "r²SCAN", "before_relaxation": {"source": "a calculated one from the Materials Project", "space_group": "R-3m", "cell": {"a": 6.516, "c": 6.291}, "sites": [["La", "3a", 0, 0, 0], ["Al", "3b", 0, 0, 0.5], ["H", "18h", 0.1173, 0.8827, 0.6745]]}}, "notes_on_the_results": {"notes": ["A learned potential took the relaxation's first steps, and DFT finished it. Its relaxation looked for no distortion of lower symmetry, except any that an order of spins or orbitals brings. A separate calculation of its harmonic phonons, in the same method, gave an imaginary mode. That may mean that the crystal would distort at 0 K. These values are for the structure as given.", "Through its 12 H, La shares faces with 2 Al, edges with 6 La, and corners with 6 Al. Through its 6 H, Al shares faces with 2 La, and corners with 6 La.", "The relaxed crystal is itself among the listed phases, one from the Materials Project, and the Materials Project or the COD lists a sample in its space group.", "No moments survive from a start with parallel spins.", "The band gap is indirect, from the zone-boundary point k = (0.5, 0, 0.5) to Γ. The least direct gap lies at a point near k = (0.37, 0.37, 0). Here k is in the reciprocal axes of the conventional cell."]}, "run_times": {"relaxation_and_ground_state": ["r²SCAN single point, 2 runs (8 atoms): 4 s (128 k-points, spin-polarised) and 5 s (540 k-points) on 4 vCPUs (AMD EPYC).", "r²SCAN relaxation (8 atoms, 128 k-points, 6 steps): 7 s on 4 vCPUs (AMD EPYC).", "r²SCAN single point with band energies, 4 runs (8 atoms, 128 k-points): from 5 s (bands at 45 k-points) to 6 s (bands at 95 k-points) on 4 vCPUs (AMD EPYC), summing to 21 s.", "Together these used 2.5 vCPU-minutes."]}}